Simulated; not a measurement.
{"formula": "HfP2O7", "space_group": "Pa-3", "property": "dielectric response", "method": {"name": "r²SCAN perturbation theory, at 0 K", "program": "dft"}, "notes": ["The indices and the reflectance, at normal incidence, hold well below the gap and above the vibrations, and the polarisability is by Clausius and Mossotti's relation.", "Tensors have x along a and y in the plane of a and b, and a Born tensor is that of the atom at its site's listed position, with a row for each direction of the field. An element's sites are numbered in the structure's order.", "The listed frequencies are harmonic, at Γ and transverse, with each degenerate set given once, and a negative one is imaginary. Stability away from Γ wasn't calculated.", "The values leave out spin–orbit coupling.", "The remaining notes are on the crystal's structure and ground state.", "The gap in r²SCAN is typically 20 to 30% too narrow, by our tests."], "caution": "The crystal's structure or ground state is in some doubt; see the notes after the results.", "structure": {"cell": {"a": 8.427}, "sites": [["Hf", "4a", 0, 0, 0], ["P", "8c", 0.3922, 0.3922, 0.3922], ["O", "4b", 0.5, 0.5, 0.5], ["O", "24d", 0.0572, 0.7228, 0.4205]], "relaxed_in": "r²SCAN", "starting_structure": "a calculated one from the Materials Cloud three-dimensional crystals database, as copied in the data set Massive Atomic Diversity"}, "values": {"static_permittivity": null, "electronic_permittivity": 2.66, "ionic_permittivity": null, "refractive_index": 1.63, "principal_refractive_indices": [1.632, 1.632, 1.632], "birefringence": 0.0, "reflectance_below_the_gap": 0.058, "electronic_polarisability_Å3_per_formula_unit": 12.7, "static_permittivity_tensor": null, "electronic_permittivity_tensor": [[2.66, 0, 0], [0, 2.66, 0], [0, 0, 2.66]], "born_charges_e": [{"site": "Hf", "mean": 5.7, "tensor": [[5.7, 0.07, -0.22], [-0.22, 5.7, 0.07], [0.07, -0.22, 5.7]]}, {"site": "P", "mean": 4.4, "tensor": [[4.4, 0.03, -0.2], [-0.2, 4.4, 0.03], [0.03, -0.2, 4.4]]}, {"site": "O1", "mean": -2.05, "tensor": [[-2.05, -1.06, -1.02], [-1.02, -2.05, -1.06], [-1.06, -1.02, -2.05]]}, {"site": "O2", "mean": -2.07, "tensor": [[-1.27, -0.69, 0.16], [-0.76, -3.65, 0.72], [0.16, 0.7, -1.29]]}], "infrared_active_frequencies_cm-1": [-32, 36, 87, 137, 168, 198, 239, 258, 378, 387, 523, 567, 588, 1001, 1108, 1116, 1180], "permittivity_that_each_adds": null, "other_optical_frequencies_cm-1": [-43, 62, 98, 109, 123, 197, 212, 229, 242, 248, 254, 298, 304, 314, 357, 364, 392, 515, 556, 562, 565, 575, 716, 726, 1005, 1109, 1110, 1111, 1154, 1175, 1184, 1294], "highest_polar_longitudinal_frequency_cm-1": 1283}, "ground_state": {"method": "r²SCAN", "program": "dft", "energy_above_hull_meV_per_atom": 18, "magnetic_order": "none"}, "notes_on_the_results": {"notes": ["The static permittivity is too unsure to count as a result. A vibration at Γ is imaginary, at 43i cm⁻¹, so in r²SCAN the crystal would distort, unless zero-point motion or heat holds it. The ions' response holds only at a minimum. From the electrons and the real vibrations alone, the static permittivity would be 7.61.", "The lowest optical vibration's kinetic energy is 77% O and 20% Hf, and the highest one's 67% O and 33% P.", "By site, the lowest vibration's kinetic energy is 44% O2, 33% O1 and 20% Hf.", "The structure's symmetry forbids piezoelectricity.", "The remaining notes are on the crystal's structure and ground state.", "The crystal lies 18 meV per atom above another structure of this formula, one from the Materials Project in space group P2_1/c."], "on_the_method": {"known_error": "In our tests against measurements, in r²SCAN, electronic permittivities under 5, in transition metals' compounds, were typically 10% off (4 crystals)."}}, "run_times": {"this_property": ["r²SCAN DFPT Γ-point phonons, permittivity and Born charges with their ground state (40 atoms, 3×3×3 k-mesh, further k-points of its own for the field's response): 88 s on 16 vCPUs (AMD EPYC)."]}}